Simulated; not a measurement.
{"formula": "YMg3P3", "space_group": "P6_3/mmc", "property": "large polarons", "method": {"name": "r²SCAN, by Fröhlich's model and Feynman's solution of it, from the band masses, the Born charges and the vibrations at Γ", "program": "dft", "known_error": "In our tests on six simple semiconductors and halides, the electrons' coupling lay within 20% of the value that follows from measurements in five (listed by Devreese, arXiv:cond-mat/0004497) and was half of it in CuCl (whose measured phonon we took from memory), and holes, edges of d or f bands and compounds of Pb, Bi or Po weren't tested."}, "notes": ["The remaining notes are on the crystal's structure and ground state.", "The gap in r²SCAN is typically 20 to 30% too narrow, by our tests."], "caution": "Some of these results are doubtful; see the notes after them.", "structure": {"cell": {"a": 4.167, "c": 20.64}, "sites": [["Y", "2a", 0, 0, 0], ["Mg", "2c", "1/3", "2/3", 0.25], ["Mg", "4f", "1/3", "2/3", 0.6296], ["P", "2d", "1/3", "2/3", 0.75], ["P", "4f", "1/3", "2/3", 0.0785]], "relaxed_in": "r²SCAN", "starting_structure": "a guess, made by putting other elements into another crystal's structure, and relaxing or resizing it with learned potentials"}, "values": {"electron_frohlich_coupling": null, "electron_polaron_binding_meV": null, "electron_polaron_mass_m_e": null, "hole_frohlich_coupling": null, "hole_polaron_binding_meV": null, "hole_polaron_mass_m_e": null, "mean_longitudinal_polar_phonon_meV": null}, "ground_state": {"method": "r²SCAN", "program": "dft", "energy_above_hull_meV_per_atom": 52, "magnetic_order": "none"}, "notes_on_the_results": {"notes": ["A vibration at Γ is imaginary, at 42i cm⁻¹, so the crystal would distort. That vibration's kinetic energy is 85% Mg and 13% P. The model can't be solved with that vibration. ε∞, which doesn't depend on the vibrations, is 8.05."]}, "run_times": {"this_property": ["r²SCAN DFPT Γ-point phonons, permittivity and Born charges with their ground state (14 atoms, 98 k-points, 200-point k-mesh for the density and further k-points of its own for the field's response): 60 s on 16 vCPUs (Intel Xeon).", "r²SCAN single point with band energies, 2 runs (14 atoms, 72 k-points): 8 s (bands at 49 k-points) and 16 s (bands at 197 k-points) on 16 vCPUs.", "r²SCAN single point with band energies (14 atoms, 72 k-points, bands at 1 k-point): 13 s on 4 vCPUs (Intel Xeon).", "Together these used 23 vCPU-minutes."]}}